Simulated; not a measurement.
{"formula": "BaDy2S4", "space_group": "Pnma", "property": "phonon spectrum", "method": {"name": "harmonic phonons by finite displacements in r²SCAN+rVV10", "program": "Our DFT code for the forces and phonopy 4.13 for the interpolation, with our own scripts for the force constants and sums", "known_error": "In our tests of r²SCAN on insulators without moments, the highest optical frequency at Γ, without any longitudinal shift, was typically 1.3% from the measured one (91 crystals) and the entropy at 298 K 1.2% (62), with nine in ten within about 6 and 4%, but one soft polar mode was 30% too low."}, "notes": ["The force constants are from frozen waves at 8 distinct wavevectors, on a superlattice that is at least 8 Å across.", "The LO–TO splitting is from Born charges and ε∞ found by perturbation theory in our DFT code with r²SCAN.", "The optical frequencies at Γ are without the shift of the longitudinal modes.", "On a superlattice under 10 Å across the displacements may be off by 5% or more, since it has few of the long waves on which they rest.", "The sums over the modes are given whether or not the crystal survives to each temperature, and leave out anharmonicity and thermal expansion.", "The sums also lack the part of the 4f electrons that are held in the core.", "An instability between the calculated wavevectors could be missed, as could a weak one to a uniform strain.", "The Debye temperature is that of a Debye spectrum with the same mean frequency, and can lie far from the usual one, which rests on the sound waves.", "The dispersion's lines are in the reciprocal axes of the conventional cell, and run from Γ up to the wave that doubles the primitive cell. A point with * is interpolated, which is least sure for the lowest branches, and can make a real mode imaginary. At ζ = 0 the longitudinal modes have their shift for that direction. On a superlattice under 10 Å across, a low mode with * can be off by half or more, as one was in our test of HfVGe.", "Wavevectors q are in the reciprocal axes of the conventional cell.", "Our tests of these vibrations against measurement had no crystal with a partly filled 4f shell in the core.", "The remaining notes are on the crystal's structure and ground state.", "Dy is calculated as trivalent, with its 4f electrons held in the core, so their moment and levels are left out. Its PAW file is pslibrary's, regenerated with an added f projector that was set by agreement with VASP.", "The gap in r²SCAN+rVV10 is usually too narrow, but the 4f levels that are left out, above all Pr's and Tb's, can really lie inside a wide gap, and make the real one narrower still."], "values": {"has_imaginary_modes": false, "highest_frequency_cm-1": 336, "optical_frequencies_at_gamma_cm-1": [43, 49, 50, 52, 53, 56, 56, 60, 64, 66, 67, 71, 72, 72, 76, 77, 78, 79, 81, 82, 93, 94, 97, 107, 110, 112, 115, 123, 128, 130, 130, 135, 145, 148, 151, 152, 156, 181, 182, 186, 189, 193, 198, 198, 203, 204, 207, 208, 213, 213, 217, 217, 219, 221, 222, 226, 227, 227, 228, 228, 229, 229, 233, 234, 236, 246, 253, 258, 259, 262, 274, 279, 287, 288, 299, 304, 307, 322, 322, 328, 332], "highest_longitudinal_frequency_at_gamma_cm-1": 336, "frequencies_at_zone_boundary_cm-1": {"q = (0, 0, 1/2)": [26, 26, 30, 30, 51, 51, 56, 56, 58, 58, 61, 61, 64, 64, 66, 66, 68, 68, 77, 77, 80, 80, 88, 88, 96, 96, 111, 111, 115, 115, 123, 123, 134, 134, 138, 138, 150, 150, 156, 156, 183, 183, 192, 192, 197, 197, 203, 203, 205, 205, 213, 213, 216, 216, 219, 219, 221, 221, 226, 226, 227, 227, 231, 231, 233, 233, 237, 237, 257, 257, 260, 260, 275, 275, 287, 287, 302, 302, 304, 304, 325, 325, 333, 333], "q = (1/2, 0, 0)": [30, 30, 33, 33, 52, 52, 54, 54, 55, 55, 61, 61, 61, 61, 71, 71, 76, 76, 78, 78, 80, 80, 85, 85, 96, 96, 107, 107, 110, 110, 125, 125, 133, 133, 140, 140, 147, 147, 160, 160, 183, 183, 190, 190, 196, 196, 197, 197, 207, 207, 213, 213, 219, 219, 220, 220, 223, 223, 228, 228, 229, 229, 232, 232, 233, 233, 237, 237, 251, 251, 258, 258, 277, 277, 286, 286, 301, 301, 309, 309, 322, 322, 330, 330], "q = (1/2, 0, 1/2)": [39, 39, 42, 42, 42, 42, 44, 44, 65, 65, 65, 65, 71, 71, 71, 71, 72, 72, 78, 78, 80, 80, 82, 82, 88, 88, 92, 92, 123, 123, 128, 128, 134, 134, 137, 137, 150, 150, 156, 156, 190, 190, 192, 192, 193, 193, 194, 194, 208, 208, 213, 213, 220, 220, 221, 221, 223, 223, 225, 225, 231, 231, 232, 232, 233, 233, 235, 235, 254, 254, 258, 258, 277, 277, 286, 286, 303, 303, 304, 304, 327, 327, 329, 329], "q = (0, 1/2, 0)": [71, 71, 74, 74, 75, 75, 75, 75, 78, 78, 79, 79, 84, 84, 84, 84, 87, 87, 88, 88, 98, 98, 100, 100, 103, 103, 117, 117, 132, 132, 141, 141, 144, 144, 148, 148, 153, 153, 153, 153, 171, 171, 173, 173, 210, 210, 210, 210, 216, 216, 217, 217, 226, 226, 228, 228, 238, 238, 239, 239, 241, 241, 241, 241, 245, 245, 254, 254, 260, 260, 260, 260, 265, 265, 269, 269, 284, 284, 288, 288, 302, 302, 303, 303], "q = (1/2, 1/2, 0)": [71, 71, 71, 71, 77, 77, 77, 77, 78, 78, 78, 78, 85, 85, 85, 85, 89, 89, 89, 89, 99, 99, 99, 99, 108, 108, 108, 108, 135, 135, 135, 135, 147, 147, 147, 147, 153, 153, 153, 153, 172, 172, 172, 172, 210, 210, 210, 210, 218, 218, 218, 218, 225, 225, 225, 225, 236, 236, 236, 236, 245, 245, 245, 245, 248, 248, 248, 248, 258, 258, 258, 258, 267, 267, 267, 267, 287, 287, 287, 287, 303, 303, 303, 303], "q = (1/2, 1/2, 1/2)": [71, 71, 71, 71, 76, 76, 76, 76, 79, 79, 79, 79, 86, 86, 86, 86, 87, 87, 87, 87, 96, 96, 96, 96, 111, 111, 111, 111, 134, 134, 134, 134, 148, 148, 148, 148, 153, 153, 153, 153, 172, 172, 172, 172, 211, 211, 211, 211, 217, 217, 217, 217, 227, 227, 227, 227, 234, 234, 234, 234, 245, 245, 245, 245, 249, 249, 249, 249, 258, 258, 258, 258, 265, 265, 265, 265, 287, 287, 287, 287, 303, 303, 303, 303], "q = (0, 1/2, 1/2)": [72, 72, 74, 74, 76, 76, 76, 76, 77, 77, 82, 82, 83, 83, 83, 83, 84, 84, 91, 91, 96, 96, 98, 98, 104, 104, 120, 120, 131, 131, 139, 139, 145, 145, 148, 148, 153, 153, 153, 153, 171, 171, 173, 173, 209, 209, 210, 210, 216, 216, 217, 217, 224, 224, 233, 233, 234, 234, 237, 237, 241, 241, 242, 242, 253, 253, 253, 253, 255, 255, 259, 259, 265, 265, 267, 267, 285, 285, 289, 289, 302, 302, 303, 303]}, "dispersion_cm-1": {"(ζ, 0, 0)": {"ζ = 0": [0, 0, 0, 43, 49, 50, 52, 53, 56, 56, 60, 64, 66, 67, 71, 72, 72, 76, 77, 78, 79, 81, 82, 93, 94, 97, 107, 110, 115, 115, 123, 128, 130, 131, 135, 145, 148, 151, 156, 163, 181, 182, 186, 189, 193, 198, 198, 203, 204, 208, 213, 213, 217, 217, 219, 220, 221, 222, 227, 227, 228, 228, 229, 229, 233, 234, 236, 246, 251, 253, 259, 262, 272, 279, 287, 288, 299, 302, 307, 312, 322, 323, 328, 332], "ζ = 1/4*": [16, 17, 29, 42, 45, 50, 51, 53, 54, 58, 58, 64, 64, 69, 70, 71, 76, 77, 78, 79, 80, 81, 82, 83, 97, 99, 102, 107, 116, 117, 120, 126, 131, 133, 138, 143, 147, 152, 154, 163, 182, 184, 187, 189, 192, 197, 197, 203, 205, 205, 213, 215, 218, 219, 219, 221, 221, 224, 226, 228, 228, 229, 229, 229, 233, 234, 235, 248, 248, 252, 259, 260, 274, 279, 286, 287, 299, 302, 308, 311, 322, 322, 329, 331], "ζ = 1/2": [30, 30, 33, 33, 52, 52, 54, 54, 55, 55, 61, 61, 61, 61, 71, 71, 76, 76, 78, 78, 80, 80, 85, 85, 96, 96, 107, 107, 110, 110, 125, 125, 133, 133, 140, 140, 147, 147, 160, 160, 183, 183, 190, 190, 196, 196, 197, 197, 207, 207, 213, 213, 219, 219, 220, 220, 223, 223, 228, 228, 229, 229, 232, 232, 233, 233, 237, 237, 251, 251, 258, 258, 277, 277, 286, 286, 301, 301, 309, 309, 322, 322, 330, 330]}, "(0, ζ, 0)": {"ζ = 0": [0, 0, 0, 43, 49, 49, 52, 53, 56, 56, 60, 64, 66, 67, 71, 72, 72, 76, 77, 78, 79, 81, 82, 93, 94, 97, 107, 110, 112, 115, 123, 128, 130, 131, 135, 145, 148, 151, 152, 156, 181, 182, 186, 193, 198, 198, 203, 204, 207, 208, 213, 213, 217, 217, 219, 221, 222, 226, 227, 227, 228, 228, 229, 229, 233, 234, 236, 246, 253, 258, 259, 262, 274, 279, 287, 288, 299, 304, 307, 308, 321, 323, 328, 332], "ζ = 1/4*": [50, 51, 58, 62, 64, 66, 67, 67, 71, 75, 76, 78, 79, 80, 85, 86, 90, 91, 94, 94, 98, 99, 103, 106, 108, 112, 114, 118, 118, 118, 121, 123, 125, 128, 132, 134, 147, 148, 153, 153, 174, 177, 180, 185, 204, 206, 212, 212, 215, 215, 222, 223, 224, 224, 226, 227, 229, 230, 231, 232, 234, 234, 235, 238, 238, 242, 248, 253, 254, 261, 262, 262, 265, 270, 276, 278, 284, 288, 289, 297, 308, 310, 310, 310], "ζ = 1/2": [71, 71, 74, 74, 75, 75, 75, 75, 78, 78, 79, 79, 84, 84, 84, 84, 87, 87, 88, 88, 98, 98, 100, 100, 103, 103, 117, 117, 132, 132, 141, 141, 144, 144, 148, 148, 153, 153, 153, 153, 171, 171, 173, 173, 210, 210, 210, 210, 216, 216, 217, 217, 226, 226, 228, 228, 238, 238, 239, 239, 241, 241, 241, 241, 245, 245, 254, 254, 260, 260, 260, 260, 265, 265, 269, 269, 284, 284, 288, 288, 302, 302, 303, 303]}, "(0, 0, ζ)": {"ζ = 0": [0, 0, 0, 43, 49, 49, 52, 53, 56, 56, 60, 64, 66, 67, 71, 72, 72, 76, 77, 78, 79, 81, 82, 93, 95, 97, 107, 112, 112, 115, 123, 128, 130, 131, 135, 145, 148, 151, 152, 156, 181, 186, 189, 193, 198, 198, 203, 204, 204, 207, 213, 213, 216, 217, 217, 219, 221, 222, 226, 227, 227, 228, 228, 229, 229, 233, 234, 245, 253, 258, 259, 262, 274, 276, 287, 288, 299, 304, 304, 307, 321, 328, 332, 336], "ζ = 1/4*": [13, 16, 26, 37, 43, 53, 53, 55, 57, 59, 61, 66, 66, 66, 67, 70, 70, 76, 77, 78, 79, 80, 81, 86, 97, 102, 104, 112, 114, 117, 121, 126, 131, 133, 136, 142, 149, 151, 154, 156, 181, 185, 189, 194, 195, 200, 201, 204, 205, 206, 212, 214, 215, 217, 218, 220, 221, 222, 226, 226, 227, 227, 230, 230, 230, 233, 234, 243, 255, 258, 259, 261, 274, 276, 287, 288, 300, 304, 304, 305, 323, 328, 332, 335], "ζ = 1/2": [26, 26, 30, 30, 51, 51, 56, 56, 58, 58, 61, 61, 64, 64, 66, 66, 68, 68, 77, 77, 80, 80, 88, 88, 96, 96, 111, 111, 115, 115, 123, 123, 134, 134, 138, 138, 150, 150, 156, 156, 183, 183, 192, 192, 197, 197, 203, 203, 205, 205, 213, 213, 216, 216, 219, 219, 221, 221, 226, 226, 227, 227, 231, 231, 233, 233, 237, 237, 257, 257, 260, 260, 275, 275, 287, 287, 302, 302, 304, 304, 325, 325, 333, 333]}}, "density_of_states": {"bin_width_cm-1": 20, "percent_of_modes": [0, 1, 4, 12, 11, 7, 7, 6, 3, 3, 9, 14, 8, 5, 5, 4, 1]}, "mean_frequency_cm-1": 174, "mean_frequency_by_element_cm-1": {"Ba": 94, "Dy": 108, "S": 226}, "debye_temperature_of_the_mean_frequency_K": 333, "widest_gap_cm-1": 8, "branch_groups": [{"branches": 40, "range_cm-1": [0, 163], "kinetic_energy_percent": {"Dy": 53, "Ba": 29, "S": 17}}, {"branches": 44, "range_cm-1": [171, 336], "kinetic_energy_percent": {"S": 93}}], "zero_point_energy_meV_per_atom": 32.3, "vibrational_free_energy_meV_per_atom": {"50 K": 32, "100 K": 28, "200 K": 9, "298 K": -21, "600 K": -155, "1000 K": -392}, "vibrational_entropy_J_per_K_mol_atoms": {"50 K": 3.8, "100 K": 11.6, "200 K": 24.6, "298 K": 33.6, "600 K": 50.4, "1000 K": 63.0}, "isochoric_heat_capacity_J_per_K_mol_atoms": {"50 K": 7.3, "100 K": 15.3, "200 K": 21.5, "298 K": 23.3, "600 K": 24.5, "1000 K": 24.8}, "isochoric_specific_heat_at_298_K_J_per_g_K": 0.276, "mean_on_site_force_constant_N_per_m": {"Ba": 80, "Dy": 138, "S": 103}, "rms_displacement_along_one_axis_at_298_K_Å": {"Ba": 0.091, "Dy": 0.084, "S": 0.089}, "rms_displacement_along_one_axis_at_0_K_Å": {"Ba": 0.038, "Dy": 0.034, "S": 0.051}, "rms_displacement_by_axis_at_298_K_Å": {"Ba": {"a": 0.093, "b": 0.085, "c": 0.095}, "Dy": {"a": 0.089, "b": 0.079, "c": 0.084}, "S": {"a": 0.092, "b": 0.084, "c": 0.091}}}, "structure": {"cell": {"a": 12.199, "b": 4.023, "c": 14.468}, "sites": [["Ba", "4c", 0.2427, 0.25, 0.1618], ["Dy", "4c", 0.0683, 0.25, 0.3919], ["Dy", "4c", 0.0784, 0.25, 0.8983], ["S", "4c", 0.0813, 0.25, 0.5776], ["S", "4c", 0.2922, 0.25, 0.8362], ["S", "4c", 0.3748, 0.25, 0.5231], ["S", "4c", 0.4783, 0.25, 0.2828]], "relaxed_in": "r²SCAN+rVV10", "starting_structure": "a calculated one from the Materials Project"}, "ground_state": {"method": "r²SCAN+rVV10", "program": "our DFT code", "energy_above_hull_meV_per_atom": 0, "magnetic_order_without_4f_moments": "none"}, "notes_on_the_results": {"notes": ["The zone's boundary is listed only where a wave doubles the cell. The softest mode there has 56% of its kinetic energy on Dy, 23% on Ba and 20% on S, and moves the atoms mostly along a."]}, "run_times": {"this_property": ["Our DFT code, r²SCAN+rVV10 single point, 115 runs: from 22 s (28 atoms, 48 k-points) to 96 s (56 atoms, 24 k-points) on 16 vCPUs (AMD EPYC), summing to 1.8 h.", "Our DFT code, r²SCAN DFPT permittivity and Born charges with their ground state (28 atoms, 24 k-points, 160-point k-mesh for the field's response in a reduced basis): 12 min on 16 vCPUs (AMD EPYC).", "phonopy, phonon spectrum and thermal properties from given force constants (28 atoms): 5 s on 4 vCPUs (AMD EPYC).", "phonopy, phonon density of states from given force constants (28 atoms): 3 s on 4 vCPUs (AMD EPYC).", "phonopy, phonon dispersion from given force constants (28 atoms): 2 s on 4 vCPUs (AMD EPYC).", "Together these used 32 vCPU-hours."]}}